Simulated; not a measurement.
{"formula": "InTiF6", "space_group": "P-1", "property": "band gap", "method": {"name": "HSE06, without phonons or spin–orbit coupling", "program": "dft", "known_error": "In our tests on 44 magnetic insulators of 3d metals, HSE06 missed the measured gap, mostly an edge of absorption, by 0.7 eV on average, and was usually too wide."}, "notes": ["The least direct gap is taken within one spin.", "Excitations within a partly filled d shell can absorb light far below this gap.", "HSE06 with spin–orbit coupling isn't set up here for magnets.", "Spin–orbit coupling, which is left out, may change this gap.", "Coordinates of k are in the reciprocal axes of the conventional cell.", "The remaining notes are on the crystal's structure and ground state.", "r²SCAN+U can choose the wrong magnetic order, or give one to a crystal that really has none.", "A U can give moments to a compound with one d electron that really has none, as it does the metal SrVO₃, and VO₂, whose ions really pair.", "With a U, an order of the d orbitals can distort a crystal far more than it really does."], "caution": "The crystal's structure or ground state is in some doubt; see the notes after the results.", "structure": {"cell": {"a": 5.186, "b": 5.232, "c": 5.61, "alpha": 63.3, "beta": 62.69, "gamma": 60.95}, "sites": [["In", "1a", 0, 0, 0], ["Ti", "1h", 0.5, 0.5, 0.5], ["F", "2i", 0.1274, 0.7396, 0.7493], ["F", "2i", 0.2637, 0.6277, 0.2514], ["F", "2i", 0.3813, 0.1345, 0.7393]], "relaxed_in": "r²SCAN+U (U = 1.4 eV on Ti)", "starting_structure": "a calculated one from the Alexandria database"}, "values": {"band_gap_eV": 3.07, "gap_type": "indirect, but nearly direct", "valence_top_at": "Γ", "conduction_bottom_at": "zone-boundary point k = (0.5, 0.5, 0)", "least_direct_gap_eV": 3.09, "least_direct_gap_at": "zone-boundary point k = (0.5, 0, 0.5)", "band_gap_with_spin_orbit_eV": null, "sizes_of_the_largest_moments_within_atomic_spheres_μB": {"Ti": 0.73}}, "ground_state": {"method": "r²SCAN+U", "program": "dft", "energy_above_hull_meV_per_atom": 4, "band_gap_eV": 1.81, "magnetic_order": "ferromagnetic", "kind_of_order_is_decided_in_this_method": false}, "notes_on_the_results": {"notes": ["Both edges belong to the majority spin.", "The remaining notes are on the crystal's structure and ground state.", "The crystal's relaxation began in space group R-3 with 8 atoms in the primitive cell, and didn't keep that symmetry.", "The magnetic order is undecided, since the lowest states are too close to rank with confidence.", "The gap depends on the order: in r²SCAN+U and on the same k-points, another state, with opposed spins and no net moment, has a gap that is 0.14 eV wider."]}, "run_times": {"this_property": ["HSE06 single point (8 atoms, 4×4×4 k-mesh, spin-polarised): 22 s on 16 vCPUs (AMD EPYC)."]}}